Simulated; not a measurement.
{"formula": "Sr3Rh4Ge4", "space_group": "Immm", "property": "orbital make-up of the electronic states", "method": {"name": "r²SCAN, with Löwdin's projections of the states", "program": "our DFT code", "known_error": "In our tests on 61 crystals, our DFT code and VASP agreed within 0.05 eV on a centre and 1 point on a share nine times in ten, but another choice of orbitals often changes a share by 10 to 60% of itself, and typically moves a centre by 0.1 eV, or by 0.3 for an early metal's d and 0.7 for a metal's p."}, "notes": ["Our DFT code projects the states on free atoms' orbitals, made orthogonal by Löwdin's method, and our own script averages over energy, so counts and shares are approximate.", "A shell's centre is the mean energy of the middle 80% of its filled states, over all its element's atoms, and its marks are the means around their 10% and 90% points. Its count includes its share of the bonds, so a formally empty shell has one too.", "Energies are from the Fermi level, and states are counted down to −12 eV, or −17 for Ge 4s and Ge 4p. A shell may have gaps between its marks, so its centre is a mean and needn't be a level. Weight in a distant band can pull a mark far out, and the centre too.", "Densities of states are of both spins, and are converged to about 5%, except beside narrow peaks and in dips. Those at the Fermi level are averaged over about 0.1 eV, so beside a steep edge they take in its tail.", "The rest of the states lies in shells that aren't named, such as most elements' outer s, or in no orbital, as between the atoms. Most metals' empty p shells aren't projected on, so their neighbours' counts and shares take in part of that weight.", "The empty d shell of Sr is projected on for the shares, and not for the counts.", "The d shell of Sr is wide enough to take in part of the neighbours' states, so its weight at the Fermi level can be too high."], "caution": "The crystal's structure or ground state is in some doubt; see the notes after the results.", "structure": {"cell": {"a": 4.142, "b": 4.425, "c": 25.166}, "sites": [["Sr", "2a", 0, 0, 0], ["Sr", "4j", 0.5, 0, 0.1453], ["Rh", "4i", 0, 0, 0.2486], ["Rh", "4j", 0.5, 0, 0.399], ["Ge", "4i", 0, 0, 0.4499], ["Ge", "4j", 0.5, 0, 0.2998]], "relaxed_in": "r²SCAN", "starting_structure": "a calculated one from the Alexandria database"}, "values": {"filled_shells": {"Rh 4d": {"electrons_per_atom": 8.6, "centre_eV": -2.4, "lower_mark_eV": -4.2, "upper_mark_eV": -1.1}, "Ge 4s": {"electrons_per_atom": 1.5, "centre_eV": -8.89, "lower_mark_eV": -9.9, "upper_mark_eV": -4.4}, "Ge 4p": {"electrons_per_atom": 3.0, "centre_eV": -2.97, "lower_mark_eV": -4.8, "upper_mark_eV": -0.5}}, "states_at_the_fermi_level_per_eV_per_atom": 0.41, "mean_states_per_eV_per_atom_in_ranges_from_the_fermi_level": {"−1.5 to 0 eV": 0.61, "−0.3 to 0 eV": 0.46, "0 to 0.3 eV": 0.37, "0 to 1.5 eV": 0.49}, "shares_at_the_fermi_level_percent": {"Rh 4d": 36, "Ge 4p": 36, "Sr 4d": 18, "Ge 4s": 3, "the rest": 7}, "states_at_the_fermi_level_per_eV_per_atom_of_its_element": {"Sr 4d": 0.27, "Rh 4d": 0.41, "Ge 4s": 0.028, "Ge 4p": 0.4}}, "ground_state": {"method": "r²SCAN", "program": "our DFT code", "energy_above_hull_meV_per_atom": 50, "magnetic_order": "none"}, "notes_on_the_results": {"notes": ["Within 1.5 eV of the Fermi level the density of states, per eV and atom and averaged over about 0.1 eV, is highest (1.02) at the lower end of that range. Within 1.5 eV of the Fermi level it is lowest (0.37) at +0.15 eV.", "The remaining notes are on the crystal's structure and ground state.", "Another structure of this formula, one from Alexandria in space group I-43m, lies 38 meV per atom below the crystal."]}, "run_times": {"this_property": ["Our DFT code, r²SCAN single point with density of states, 2 runs (11 atoms, 9×9×9 k-mesh, 16×16×16 k-mesh for the density of states): 49 to 52 s each on 16 vCPUs (AMD EPYC).", "Of these, the runs added for the analysis of the shells (methods run: r²SCAN) used 14 vCPU-minutes.", "Of these, the runs added for the analysis of the Fermi level (methods run: r²SCAN) used 13 vCPU-minutes.", "A calculation may also rest on runs that weren't added for it."]}}